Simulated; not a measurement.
{"formula": "CoNi3Si4", "space_group": "P2_1/m", "property": "orbital make-up of the electronic states", "method": {"name": "r²SCAN, with Löwdin's projections of the states", "program": "our DFT code", "known_error": "In our tests on 61 crystals, our DFT code and VASP agreed within 0.05 eV on a centre and 1 point on a share nine times in ten, but another choice of orbitals often changes a share by 10 to 60% of itself, and typically moves a centre by 0.1 eV, or by 0.3 for an early metal's d and 0.7 for a metal's p."}, "notes": ["Our DFT code projects the states on free atoms' orbitals, made orthogonal by Löwdin's method, and our own script averages over energy, so counts and shares are approximate.", "A shell's centre is the mean energy of the middle 80% of its filled states, over all its element's atoms, and its marks are the means around their 10% and 90% points. Its count includes its share of the bonds, so a formally empty shell has one too.", "Energies are from the Fermi level, and states are counted down to −12 eV, or −17 for Si 3p. A shell may have gaps between its marks, so its centre is a mean and needn't be a level. Weight in a distant band can pull a mark far out, and the centre too.", "Densities of states are of both spins, and are converged to about 5%, except beside narrow peaks and in dips. Those at the Fermi level are averaged over about 0.1 eV, so beside a steep edge they take in its tail.", "The rest of the states lies in shells that aren't named, such as most elements' outer s, or in no orbital, as between the atoms. Most metals' empty p shells aren't projected on, so their neighbours' counts and shares take in part of that weight.", "The remaining notes are on the crystal's structure and ground state.", "r²SCAN puts the magnetic metals Cr, Fe and Co too low in energy beside many of their compounds, so one that has been made can seem unstable, most of all where that element is among its competing phases."], "values": {"filled_shells": {"Co 3d": {"electrons_per_atom": 8.1, "centre_eV": -2.23, "lower_mark_eV": -4.5, "upper_mark_eV": -0.9}, "Ni 3d": {"electrons_per_atom": 8.9, "centre_eV": -2.95, "lower_mark_eV": -4.7, "upper_mark_eV": -1.5}, "Si 3p": {"electrons_per_atom": 2.9, "centre_eV": -4.6, "lower_mark_eV": -9.2, "upper_mark_eV": -1.5}}, "states_at_the_fermi_level_per_eV_per_atom": 0.26, "mean_states_per_eV_per_atom_in_ranges_from_the_fermi_level": {"−1.5 to 0 eV": 0.52, "−0.3 to 0 eV": 0.29, "0 to 0.3 eV": 0.24, "0 to 1.5 eV": 0.32}, "shares_at_the_fermi_level_percent": {"Ni 3d": 37, "Si 3p": 29, "Co 3d": 22, "the rest": 12}, "states_at_the_fermi_level_per_eV_per_atom_of_its_element": {"Co 3d": 0.45, "Ni 3d": 0.26, "Si 3p": 0.15}}, "structure": {"cell": {"a": 5.123, "b": 3.259, "c": 11.304, "beta": 90.16}, "sites": [["Co", "2e", 0.0051, 0.25, 0.1546], ["Ni", "2e", 0.0079, 0.25, 0.654], ["Ni", "2e", 0.506, 0.25, 0.0947], ["Ni", "2e", 0.507, 0.25, 0.5963], ["Si", "2e", 0.1712, 0.25, 0.9612], ["Si", "2e", 0.1805, 0.25, 0.4609], ["Si", "2e", 0.6812, 0.25, 0.2866], ["Si", "2e", 0.691, 0.25, 0.7926]], "relaxed_in": "r²SCAN", "starting_structure": "an ordered model of a disordered alloy, made by putting other elements into a structure from the Materials Project or the Crystallography Open Database and relaxing it with the learned potential PET-OMat"}, "ground_state": {"method": "r²SCAN", "program": "our DFT code", "energy_above_hull_meV_per_atom": 9, "magnetic_order": "none"}, "notes_on_the_results": {"notes": ["Within 1.5 eV of the Fermi level the density of states, per eV and atom and averaged over about 0.1 eV, is highest (1.27) at the lower end of that range. Within 1.5 eV of the Fermi level it is lowest (0.24) at −0.45 eV."]}, "run_times": {"this_property": ["Our DFT code, r²SCAN single point with density of states (16 atoms, 308 k-points, 1,560-point k-mesh for the density of states): 83 s on 16 vCPUs (Intel Xeon)."]}}